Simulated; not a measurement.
{"formula": "C12H8N2O4S3", "space_group": "P-1", "property": "electric field gradients and quadrupole couplings", "method": {"name": "r²SCAN+rVV10", "program": "dft", "known_error": "In our tests on 74 crystals, 83 quadrupole couplings of various elements lay typically 10% from the measured ones, and within 25% four times in five, though small ones can be far off."}, "notes": ["The gradients are for atoms at rest. Vzz is the tensor's principal value of largest size. A coupling is the size of eQVzz/h, for the isotope's tabulated quadrupole moment Q (Stone, IAEA, INDC(NDS)-0833, 2021). A site's number counts its element's sites in the structure's order.", "Our tests had no ²H, and no ¹⁴N in a molecule. Where water or a CH₃, NH₃ or NH₄ group turns, a measured coupling is an average, and can be far smaller.", "The remaining notes are on the crystal's structure and ground state.", "In a crystal of molecules, the gap in r²SCAN+rVV10 was typically 35 to 45% narrower than by G₀W₀ in our tests."], "caution": "Some of these results are doubtful; see the notes after them.", "structure": {"cell": {"a": 7.734, "b": 7.823, "c": 12.749, "alpha": 72.47, "beta": 75.23, "gamma": 62.25}, "sites": [["C", "2i", 0.0748, 0.2701, 0.4756], ["C", "2i", 0.0762, 0.395, 0.3712], ["C", "2i", 0.115, 0.1757, 0.1435], ["C", "2i", 0.1542, 0.0421, 0.0794], ["C", "2i", 0.1695, 0.3298, 0.0967], ["C", "2i", 0.2233, 0.2014, 0.5427], ["C", "2i", 0.2279, 0.4535, 0.3302], ["C", "2i", 0.2442, 0.0634, 0.9705], ["C", "2i", 0.2604, 0.3514, 0.9871], ["C", "2i", 0.2995, 0.2194, 0.9206], ["C", "2i", 0.3761, 0.2609, 0.4979], ["C", "2i", 0.3787, 0.3837, 0.3939], ["H", "2i", 0.0459, 0.5544, 0.674], ["H", "2i", 0.0443, 0.1584, 0.2286], ["H", "2i", 0.1144, 0.9185, 0.1145], ["H", "2i", 0.1434, 0.4375, 0.1423], ["H", "2i", 0.2313, 0.5518, 0.2498], ["H", "2i", 0.2746, 0.9552, 0.9239], ["H", "2i", 0.4961, 0.2106, 0.5445], ["H", "2i", 0.5006, 0.4253, 0.3628], ["O", "2i", 0.096, 0.8872, 0.3915], ["O", "2i", 0.2163, 0.721, 0.5457], ["O", "2i", 0.2811, 0.6255, 0.0053], ["O", "2i", 0.3792, 0.5458, 0.8447], ["N", "2i", 0.0894, 0.7818, 0.4857], ["N", "2i", 0.3101, 0.5177, 0.9437], ["S", "2i", 0.2109, 0.055, 0.6786], ["S", "2i", 0.4142, 0.2505, 0.7811], ["S", "2i", 0.4658, -0.0013, 0.7331]], "relaxed_in": "r²SCAN+rVV10", "starting_structure": "a measured one from the Crystallography Open Database"}, "values": {"sites": {"C1": {"Vzz_1e21_V_per_m2": 2.54, "asymmetry": 0.81}, "C2": {"Vzz_1e21_V_per_m2": 3.21, "asymmetry": 0.36}, "C3": {"Vzz_1e21_V_per_m2": 3.01, "asymmetry": 0.07}, "C4": {"Vzz_1e21_V_per_m2": 3.75, "asymmetry": 0.03}, "C5": {"Vzz_1e21_V_per_m2": 3.25, "asymmetry": 0.36}, "C6": {"Vzz_1e21_V_per_m2": -2.48, "asymmetry": 0.57}, "C7": {"Vzz_1e21_V_per_m2": 2.91, "asymmetry": 0.06}, "C8": {"Vzz_1e21_V_per_m2": 2.72, "asymmetry": 0.5}, "C9": {"Vzz_1e21_V_per_m2": 2.55, "asymmetry": 0.81}, "C10": {"Vzz_1e21_V_per_m2": -2.46, "asymmetry": 0.6}, "C11": {"Vzz_1e21_V_per_m2": 2.81, "asymmetry": 0.47}, "C12": {"Vzz_1e21_V_per_m2": 3.93, "asymmetry": 0.09}, "H1": {"Vzz_1e21_V_per_m2": 2.81, "asymmetry": 0.04, "isotope": "2H", "quadrupole_coupling_size_MHz": 0.194, "highest_NQR_line_MHz": 0.148}, "H2": {"Vzz_1e21_V_per_m2": 2.84, "asymmetry": 0.07, "isotope": "2H", "quadrupole_coupling_size_MHz": 0.197, "highest_NQR_line_MHz": 0.151}, "H3": {"Vzz_1e21_V_per_m2": 2.85, "asymmetry": 0.04, "isotope": "2H", "quadrupole_coupling_size_MHz": 0.197, "highest_NQR_line_MHz": 0.15}, "H4": {"Vzz_1e21_V_per_m2": 2.93, "asymmetry": 0.04, "isotope": "2H", "quadrupole_coupling_size_MHz": 0.202, "highest_NQR_line_MHz": 0.154}, "H5": {"Vzz_1e21_V_per_m2": 2.87, "asymmetry": 0.07, "isotope": "2H", "quadrupole_coupling_size_MHz": 0.198, "highest_NQR_line_MHz": 0.152}, "H6": {"Vzz_1e21_V_per_m2": 2.8, "asymmetry": 0.06, "isotope": "2H", "quadrupole_coupling_size_MHz": 0.193, "highest_NQR_line_MHz": 0.148}, "H7": {"Vzz_1e21_V_per_m2": 2.81, "asymmetry": 0.06, "isotope": "2H", "quadrupole_coupling_size_MHz": 0.194, "highest_NQR_line_MHz": 0.148}, "H8": {"Vzz_1e21_V_per_m2": 2.85, "asymmetry": 0.04, "isotope": "2H", "quadrupole_coupling_size_MHz": 0.197, "highest_NQR_line_MHz": 0.15}, "O1": {"Vzz_1e21_V_per_m2": -20.4, "asymmetry": 0.83, "isotope": "17O", "quadrupole_coupling_size_MHz": 12.6, "highest_NQR_line_MHz": 3.43}, "O2": {"Vzz_1e21_V_per_m2": -21.7, "asymmetry": 0.73, "isotope": "17O", "quadrupole_coupling_size_MHz": 13.4, "highest_NQR_line_MHz": 3.72}, "O3": {"Vzz_1e21_V_per_m2": -21.6, "asymmetry": 0.76, "isotope": "17O", "quadrupole_coupling_size_MHz": 13.4, "highest_NQR_line_MHz": 3.67}, "O4": {"Vzz_1e21_V_per_m2": -20.6, "asymmetry": 0.78, "isotope": "17O", "quadrupole_coupling_size_MHz": 12.8, "highest_NQR_line_MHz": 3.5}, "N1": {"Vzz_1e21_V_per_m2": -2.26, "asymmetry": 0.38, "Vzz_axis": "at 59° to its shortest bond (to O)", "isotope": "14N", "quadrupole_coupling_size_MHz": 1.12, "highest_NQR_line_MHz": 0.943}, "N2": {"Vzz_1e21_V_per_m2": -2.21, "asymmetry": 0.39, "Vzz_axis": "at 60° to its shortest bond (to O)", "isotope": "14N", "quadrupole_coupling_size_MHz": 1.09, "highest_NQR_line_MHz": 0.925}, "S1": {"Vzz_1e21_V_per_m2": -23.7, "asymmetry": 0.8, "isotope": "33S", "quadrupole_coupling_size_MHz": 39.7, "highest_NQR_line_MHz": 21.9}, "S2": {"Vzz_1e21_V_per_m2": -23.2, "asymmetry": 0.81, "isotope": "33S", "quadrupole_coupling_size_MHz": 38.9, "highest_NQR_line_MHz": 21.5}, "S3": {"Vzz_1e21_V_per_m2": -28.5, "asymmetry": 0.54, "isotope": "33S", "quadrupole_coupling_size_MHz": 47.9, "highest_NQR_line_MHz": 25.1}}}, "ground_state": {"method": "r²SCAN+rVV10", "program": "dft", "energy_above_hull_meV_per_atom": 446, "magnetic_order": "none"}, "notes_on_the_results": {"notes": ["By Löwdin's projections, N1's p orbital along the axis of Vzz holds 1.13 electrons, and the two across it 1.06 each on average; N2's p orbital along the axis of Vzz holds 1.12 electrons, and the two across it 1.06 each on average. These counts move charge from anions to cations, so they compare only between sites with like neighbours, and to about 0.03 electron. In our tests an imbalance of under 0.2 electron followed the gradient poorly.", "Where the asymmetry is near 1, Vzz's sign and axis say little.", "The remaining notes are on the crystal's structure and ground state.", "Its volume ends 7% smaller than in the measured structure from which it began. The calculation leaves out thermal and zero-point expansion."]}, "run_times": {"this_property": ["r²SCAN+rVV10 single point with electric field gradients (58 atoms, 75 k-points): 49 s on 16 vCPUs (Intel Xeon).", "r²SCAN+rVV10 single point (58 atoms, 75 k-points): 60 s on 16 vCPUs (Intel Xeon).", "Together these used 29 vCPU-minutes."]}}